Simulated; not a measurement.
{"formula": "Mn2ZrSe4", "space_group": "P4_122", "property": "magnetic ordering temperature, exchange couplings and magnons", "method": {"name": "r²SCAN linear response, with a classical Monte Carlo", "program": "The DFT code and UppASD 6.0.2"}, "notes": ["The spins are turned slightly, with all the electrons free to relax, and the energy is mapped on E = −Σ J e·e over pairs of unit vectors, so a positive J favours parallel spins.", "The Curie–Weiss temperature is much rougher than an ordering temperature, and can have the wrong sign where couplings compete.", "A coupling's neighbours are the number of such pairs that an atom of its first site has, on average.", "With the same couplings, quantum spins S would have mean-field and Curie–Weiss temperatures (S + 1)/S times as large as these classical ones.", "An element's sites are numbered as they come in the structure.", "The remaining notes are on the crystal's structure and ground state.", "r²SCAN can choose the wrong magnetic order, or give one to a crystal that really has none."], "caution": "Some of these results are doubtful; see the notes after them.", "structure": {"cell": {"a": 7.847, "c": 11.012}, "sites": [["Mn", "4a", 0, 0.2483, 0], ["Mn", "4c", 0.2484, 0.2484, 0.375], ["Zr", "4b", 0.5, 0.2364, 0], ["Se", "8d", 0.0125, 0.2485, 0.7557], ["Se", "8d", 0.2533, 0.4865, 0.9946]], "relaxed_in": "r²SCAN", "starting_structure": "a calculated one from the Alexandria database"}, "values": {"curie_temperature_K": 127, "mean_field_temperature_K": 212, "curie_weiss_temperature_K": -319, "model_keeps_the_order": true, "magnon_bandwidth_meV": 24, "mean_spins_with_what_they_induce_μB": {"Mn1": 4.9, "Mn2": 4.9}, "chief_couplings": [{"pair": "Mn1–Mn1", "distance_Å": 3.9, "neighbours": 2, "spins": "parallel", "J_meV": -4.6}, {"pair": "Mn1–Mn1", "distance_Å": 7.85, "neighbours": 2, "spins": "parallel", "J_meV": -1.7}, {"pair": "Mn1–Mn1", "distance_Å": 7.85, "neighbours": 2, "spins": "parallel", "J_meV": -0.2}, {"pair": "Mn1–Mn2", "distance_Å": 4.57, "neighbours": 4, "spins": "opposed", "J_meV": -11.0}, {"pair": "Mn1–Mn2", "distance_Å": 4.61, "neighbours": 2, "spins": "opposed", "J_meV": -11.1}, {"pair": "Mn2–Mn2", "distance_Å": 7.82, "neighbours": 4, "spins": "parallel", "J_meV": -0.9}, {"pair": "Mn2–Mn2", "distance_Å": 7.85, "neighbours": 2, "spins": "parallel", "J_meV": -1.3}, {"pair": "Mn2–Mn2", "distance_Å": 7.85, "neighbours": 4, "spins": "parallel", "J_meV": -0.7}]}, "ground_state": {"method": "r²SCAN", "program": "dft", "energy_above_hull_meV_per_atom": 44, "magnetic_order": "ferrimagnetic"}, "notes_on_the_results": {"notes": ["In this calculation it is an insulator, with a gap of 0.28 eV. That is judged on a k-mesh, between whose points so narrow a gap may close.", "All of one atom's couplings add up to: Mn1 +55.0, Mn2 +54.6 meV. In such a sum each counts as positive where it favours this order. The model fades them out between 7 and 14 Å, and each sum is of the faded ones, though the chief couplings are given whole. In the model, parallel spins lie 69 meV per spin above this order, with the structure held.", "In the model this order is stable against every small turn, so no spiral, canting or other order lies lower.", "The magnons are from linear spin-wave theory without anisotropy, and long waves travel at 9.0 km/s in the fastest direction and 6.5 in the slowest.", "The response is on a k-mesh of 75 points, with a smearing of 0.05 eV.", "For Cr, Mn, Fe and Ni, r²SCAN's couplings are usually too strong (judging by Alaei et al., arXiv:2504.15764). Classical spins order too low, which partly hides that in the temperature.", "The remaining notes are on the crystal's structure and ground state.", "Calculated moments can open a gap as narrow as this crystal's in one that is really a metal, as r²SCAN's do in TaSe₂, though a real gap may also be wider."]}, "run_times": {"this_property": ["r²SCAN single point (28 atoms, 36 k-points, spin-polarised, light settings): 20 s on 16 vCPUs (Intel Xeon).", "r²SCAN single point with exchange couplings (28 atoms, 75 k-points, spin-polarised): 22 min on 16 vCPUs (Intel Xeon).", "UppASD, classical Heisenberg Monte Carlo temperature scan with the model's ground state and spin waves (8 spins and 520 couplings per cell, supercells of some thousands of spins): 2.0 min on 2 vCPUs (AMD EPYC).", "Together these used 6.1 vCPU-hours."]}}